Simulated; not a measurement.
{"formula": "NaPbMgCl6", "space_group": "P-31c", "property": "refractive index and optical absorption", "method": {"name": "r²SCAN+rVV10 by independent particles, moved to HSE06's gap, without excitons, local fields, phonons or spin–orbit coupling", "program": "dft", "known_error": "We have no test on magnets, and in our tests on 54 other crystals with direct gaps over 1.2 eV, it missed the refractive index measured below the gap by 3% on average."}, "notes": ["In a magnet one shift for all transitions is crude, and those within an ion's own shell, which colour many such crystals, are missing. With Pb, spin–orbit coupling could lower the edge by anything from almost nothing to about 1.2 eV, and no value from this spectrum is corrected for that. If p, d or f levels of Pb form a band edge, spin–orbit coupling mixes them, which can brighten a weak or forbidden transition, though not one that parity forbids, and can shrink the spread between polarisations.", "Spin–orbit coupling, which is left out, may change the gap and this spectrum.", "The onsets share the error of HSE06's gap. We have no test on such magnets, and in our tests on 44 magnetic insulators of 3d metals HSE06 missed the measured gap by 0.7 eV on average.", "The remaining notes are on the crystal's structure and ground state.", "r²SCAN+rVV10 can choose the wrong magnetic order, or give one to a crystal that really has none."], "caution": "Some of these results are doubtful; see the notes after them.", "values": {"refractive_index_at_long_wavelengths": 1.95, "electronic_permittivity": 3.81, "refractive_index_at_589_nm": 2.33, "refractive_index_at_589_nm_by_polarisation": {"across c": 2.41, "along c": 2.17}, "birefringence_at_long_wavelengths": 0.097, "birefringence_at_589_nm": 0.236, "abbe_number": null, "onset_of_direct_absorption_at_1_per_μm_eV": 2.08, "onset_above_band_gap_eV": 1.35, "onset_of_direct_absorption_at_10_per_μm_eV": 2.53, "direct_absorption_at_589_nm_per_μm": 1.5, "efficiency_of_an_ideal_solar_cell_0.5_μm_thick_by_direct_absorption_percent": 5.3}, "structure": {"cell": {"a": 6.633, "c": 12.052}, "sites": [["Na", "2b", 0, 0, 0], ["Pb", "2c", "1/3", "2/3", 0.25], ["Mg", "2d", "2/3", "1/3", 0.25], ["Cl", "12i", 0.0242, 0.3641, 0.6284]], "relaxed_in": "r²SCAN+rVV10", "starting_structure": "a calculated one from the Alexandria database"}, "ground_state": {"method": "r²SCAN+rVV10", "program": "dft", "energy_above_hull_meV_per_atom": 65, "magnetic_order": "ferromagnetic", "kind_of_order_is_decided_in_this_method": false}, "notes_on_the_results": {"notes": ["Every transition is moved up by 0.72 eV, which makes the least direct gap 1.94 eV, as in HSE06. The band gap in HSE06 is 0.73 eV, and without a phonon or the flip of a spin nothing is absorbed between the two.", "The transition across r²SCAN+rVV10's least direct gap, at Γ, is weak: its Kane energy 2|p|²/m is 0.22 eV, as a mean over polarisations (0.00 across c and 0.66 along c). The first transition at that point whose mean Kane energy is 1 eV or more lies 0.25 eV higher.", "Some polarisation reaches 1 per μm at 1.97 eV, and at 2.12 eV all of them do, a spread of 0.15 eV. By axis, it is first reached at 2.12 eV across c and 1.97 eV along c.", "Up to 9 eV, the mean ε₂, smoothed by 0.1 eV, has peaks of 2.2 at 3.0 eV, 2.3 at 4.5 eV, 2.6 at 6.3 eV and 6.7 at 7.9 eV.", "Light of 589 nm lies above the direct gap, so the index there is the real part of a complex one, which we haven't tested and which can change fast with the wavelength. The mean index rises by 0.0091 from 656 to 486 nm, for an Abbe number of 146.9, which doesn't count, since the crystal absorbs at or near those wavelengths.", "Sunlight (AM1.5G) offers 58.9 mA/cm² above the band gap of 0.73 eV, of which a film 500 nm thick on a mirror, with no reflection at its front, absorbs 13.9 by direct transitions. With only the radiative loss of a perfect absorber with that gap, a film's efficiency would be 5.3%.", "The remaining notes are on the crystal's structure and ground state.", "The magnetic order is undecided, since the lowest states are too close to rank with confidence.", "The gap depends on the order: in r²SCAN+rVV10 and on the same k-points, another state, with opposed spins and no net moment, has a gap that is 0.05 eV wider.", "In r²SCAN+rVV10, a gap as narrow as this crystal's is often half the real one, or less.", "By the formula's charges, its Pb has a partly filled s shell, so in the real crystal those ions may split into two valences, and have no moments. In our tests the lowest forms of BaBiO₃, SrBiO₃ and BiO₂ had two Bi sites and no moments."]}, "run_times": {"this_property": ["HSE06 single point with band energies (18 atoms, 32 k-points, bands at 3 k-points, spin-polarised): 2.2 min on 16 vCPUs (Intel Xeon).", "r²SCAN+rVV10 single point with independent-particle optics (18 atoms, 144 k-points, 160 bands, k·p interpolation between the k-points, spin-polarised): 67 s on 16 vCPUs (Intel Xeon).", "r²SCAN+rVV10 single point with independent-particle optics (18 atoms, 144 k-points, 1 k-point for the optics, 28 empty bands, spin-polarised): 40 s on 16 vCPUs (Intel Xeon).", "Together these used 63 vCPU-minutes."]}}